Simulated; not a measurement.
{"formula": "CuIn5Te8", "space_group": "P-42m", "property": "piezoelectric response", "method": {"name": "r²SCAN+rVV10, from the Berry phases and stresses of strained cells, the Born charges and the vibrations at Γ, at 0 K, with the response to a field in r²SCAN", "program": "dft", "known_error": "In our tests of r²SCAN on three crystals like wurtzite, d₃₃ was 2 to 20% from the measured one, and a soft crystal's coefficients, or those whose electrons' and atoms' parts largely cancel, can be much further off."}, "notes": ["The coefficients are the independent ones of one domain, in Voigt's notation, with x along a and y in the plane of a and b. e is for a held strain, and d for a free crystal. Both change sign in the inverted crystal.", "The values leave out spin–orbit coupling.", "The remaining notes are on the crystal's structure and ground state.", "r²SCAN+rVV10 puts Cu's and Ag's filled d levels too high, so such a compound's gap is typically 0.6 to 1.1 eV too narrow, and can close.", "With spin–orbit coupling a gap in r²SCAN+rVV10 is usually too narrow, so it needn't be nearer the real one than the gap without."], "caution": "Some of these results are doubtful; see the notes after them.", "structure": {"cell": {"a": 6.21, "c": 12.395}, "sites": [["Cu", "1a", 0, 0, 0], ["In", "1b", 0.5, 0.5, 0.5], ["In", "4m", 0, 0.5, 0.2382], ["Te", "4n", 0.2244, 0.2244, 0.3845], ["Te", "4n", 0.258, 0.258, 0.8984]], "relaxed_in": "r²SCAN+rVV10", "starting_structure": "a guess, made by putting other elements into another crystal's structure, and relaxing or resizing it with learned potentials"}, "values": {"largest_longitudinal_e_C_per_m2": 0.18, "largest_longitudinal_d_pC_per_N": 4.0, "largest_shear_d_pC_per_N": 7.2, "size_of_hydrostatic_d_pC_per_N": 0.0, "largest_longitudinal_g_mV_m_per_N": 34.7, "largest_thickness_coupling_k2_percent": 0.5, "largest_shear_thickness_coupling_k2_percent": 1.0, "largest_clamped_film_e31f_C_per_m2": 0.16, "largest_harvesting_figure_GPa": 0.22, "e_C_per_m2": {"e14": -0.16, "e36": -0.16}, "d_pC_per_N": {"d14": -7.2, "d36": -6.6}, "elastic_constants_GPa": {"C11": 43.4, "C12": 25.0, "C13": 24.2, "C33": 45.0, "C44": 22.1, "C66": 23.8}}, "ground_state": {"method": "r²SCAN+rVV10", "program": "dft", "energy_above_hull_meV_per_atom": 7, "magnetic_order": "none"}, "notes_on_the_results": {"notes": ["The longitudinal e is largest in size along (x, y, z) = (0.58, 0.58, 0.58), at −0.18 C/m². Of that, +0.53 comes from the electrons with the atoms held, and −0.71 from the atoms' shifts.", "A plate's most nearly longitudinal thickness vibration has a coupling k² of up to 0.5%, with the plate's normal along (x, y, z) = (0.57, 0.57, 0.58). Along it, the static permittivity with the cell held is 13.0, and the stiffness against stretching is 61 GPa. A shear thickness vibration's k² is up to 1.0%, with the normal along the lattice's [110]. Its motion is along (x, y, z) = (0.00, 0.00, 1.00), with an e of 0.16 C/m² in size and a stiffness at zero field of 22.1 GPa. The static permittivity along that normal is 13.2.", "In a film that its substrate holds in the plane, the transverse coefficient e₃₁,f, which is the charge on its faces for a stretch in the plane, is up to 0.16 C/m² in size, with the film's normal along a. With that normal, e₃₁,f is −0.16 C/m² for a stretch along (x, y, z) = (0.00, 0.71, 0.71), against +0.16 for one across that. Of the −0.16, +0.50 comes from the electrons with the atoms held, and −0.66 from the atoms' shifts. The harvesting figure e₃₁,f²/ε is up to 0.22 GPa, with the normal along c, where the film's relative permittivity is 12.7.", "In size, the largest longitudinal d is 4.0 pC/N, along (x, y, z) = (0.58, 0.58, 0.58). The largest voltage coefficient g of a plate with electrodes on its faces, which is d over the free crystal's permittivity, both along its normal, is 34.7 mV m/N, along (x, y, z) = (0.58, 0.58, 0.58). The largest shear coefficient of any cut is 7.2 pC/N in size, with the field along a, and the shear in the plane normal to the field. The crystal isn't polar, so an equal pressure on all sides gives no polarisation.", "The electrons' and the atoms' parts largely cancel, so e and the figures that follow from it are rough.", "The remaining notes are on the crystal's structure and ground state.", "The crystal lies 7 meV per atom above another structure of this formula, one from the Materials Project in space group C2."]}, "run_times": {"this_property": ["r²SCAN+rVV10 finite-difference Γ-point phonons with their ground state (14 atoms, 72 k-points): 4.1 min on 16 vCPUs (Intel Xeon).", "r²SCAN DFPT permittivity and Born charges with their ground state (14 atoms, 72 k-points, further k-points of its own for the field's response): 3.2 min on 16 vCPUs (Intel Xeon).", "r²SCAN+rVV10 single point with Berry-phase polarisation, 5 runs (14 atoms, 256 k-points): 15 to 32 s each on 16 vCPUs, summing to 2.1 min.", "Together these used 2.5 vCPU-hours."]}}